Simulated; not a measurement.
{"series": "Ions by the loss of NMe2 from InClₙ(NMe2), in the gas", "what_changes": "the number of Cl ligands, n", "about": "These values are gathered from the members' own records, and the series may have further members that aren't given here. A pair of members is compared in the methods that have both. The methods disagree on it if two put it in opposite orders, each by more than any stated margin, and it's otherwise too close to tell if one is within that margin. Signs are counted likewise. A percentage is null where the mean size is within the margin. Agreement between methods doesn't show that they're right.", "quantities": [{"quantity": "the threshold at 0 K of dissociative attachment, with the electron on what is lost, in eV", "methods_and_checks": ["A threshold is the least energy that an electron has to bring for the parts at rest, with no barrier or resonance calculated, and a negative one means that the step gives out energy. Single points in PySCF, in a triple-zeta basis with diffuse functions (quadruple zeta for CCSD(T)), on ωB97X-D3(BJ) structures, with a shared spin–orbit shift and, unless the value is vertical, zero-point energy. A member may never have been made. Each ion has the lowest form that any start reached. Other isomers weren't searched for, and may lie lower. Thresholds of attachment aren't checked against measurements."], "members": [{"member": "e⁻ + In(NMe2) → In + NMe2⁻", "ωB97M-V": 1.95, "PBE0-D3(BJ)": 1.96, "r²SCAN-D4": 1.92, "B2GP-PLYP-D3(BJ)": 2.1, "CCSD(T)": 2.02}, {"member": "e⁻ + InCl(NMe2) → InCl + NMe2⁻", "ωB97M-V": 0.04, "PBE0-D3(BJ)": 0.13, "r²SCAN-D4": 0.13, "B2GP-PLYP-D3(BJ)": 0.07, "CCSD(T)": -0.02}, {"member": "e⁻ + InCl2(NMe2) → InCl2 + NMe2⁻", "ωB97M-V": 1.9, "PBE0-D3(BJ)": 1.8, "r²SCAN-D4": 1.68, "B2GP-PLYP-D3(BJ)": 1.94, "CCSD(T)": 1.97}], "agreement": {"margin": 0.05, "all methods": {"on_each_member's_sign": {"agree": 2, "disagree": 0, "too_close_to_tell": 1}, "on_each_pair's_order": {"agree": 2, "disagree": 0, "too_close_to_tell": 1}}, "PBE0-D3(BJ) against ωB97M-V": {"on_each_member's_sign": {"agree": 2, "disagree": 0, "too_close_to_tell": 1}, "on_each_pair's_order": {"agree": 2, "disagree": 0, "too_close_to_tell": 1}, "mean_difference": 0.0, "mean_absolute_difference_as_percent_of_the_mean_size": 5.1, "mean_absolute_difference_in_changes_between_members_as_percent_of_their_mean_size": 9.9}, "r²SCAN-D4 against ωB97M-V": {"on_each_member's_sign": {"agree": 2, "disagree": 0, "too_close_to_tell": 1}, "on_each_pair's_order": {"agree": 2, "disagree": 0, "too_close_to_tell": 1}, "mean_difference": -0.0533, "mean_absolute_difference_as_percent_of_the_mean_size": 8.7, "mean_absolute_difference_in_changes_between_members_as_percent_of_their_mean_size": 16.2}, "B2GP-PLYP-D3(BJ) against ωB97M-V": {"on_each_member's_sign": {"agree": 2, "disagree": 0, "too_close_to_tell": 1}, "on_each_pair's_order": {"agree": 2, "disagree": 0, "too_close_to_tell": 1}, "mean_difference": 0.0733, "mean_absolute_difference_as_percent_of_the_mean_size": 5.7, "mean_absolute_difference_in_changes_between_members_as_percent_of_their_mean_size": 6.3}, "CCSD(T) against ωB97M-V": {"on_each_member's_sign": {"agree": 2, "disagree": 0, "too_close_to_tell": 1}, "on_each_pair's_order": {"agree": 2, "disagree": 0, "too_close_to_tell": 1}, "mean_difference": 0.0267, "mean_absolute_difference_as_percent_of_the_mean_size": 5.1, "mean_absolute_difference_in_changes_between_members_as_percent_of_their_mean_size": 6.8}}}, {"quantity": "the threshold at 0 K of dissociative ionisation, in eV", "methods_and_checks": ["A threshold is the least energy that an electron has to bring for the parts at rest, with no barrier or resonance calculated, and a negative one means that the step gives out energy. Single points in PySCF, in a triple-zeta basis with diffuse functions (quadruple zeta for CCSD(T)), on ωB97X-D3(BJ) structures, with a shared spin–orbit shift and, unless the value is vertical, zero-point energy. A member may never have been made. Each ion has the lowest form that any start reached. Other isomers weren't searched for, and may lie lower. The check that follows covers only the members that are marked as within it. On 16 measured thresholds of dissociative ionisation (of halomethanes, three hydrides and three carbonyls), ωB97M-V is off by a mean of 0.25 eV (2.1%), which passes the limit of 3% that was set beforehand, as do its trends."], "members": [{"member": "e⁻ + In(NMe2) → In⁺ + NMe2 + 2 e⁻", "ωB97M-V": 8.18, "PBE0-D3(BJ)": 8.18, "r²SCAN-D4": 8.24, "B2GP-PLYP-D3(BJ)": 8.29, "CCSD(T)": 8.28}, {"member": "e⁻ + InCl2(NMe2) → InCl2⁺ + NMe2 + 2 e⁻", "ωB97M-V": 10.46, "PBE0-D3(BJ)": 10.34, "r²SCAN-D4": 10.31, "B2GP-PLYP-D3(BJ)": 10.54, "CCSD(T)": 10.6}], "agreement": {"margin": 0.05, "all methods": {"on_each_member's_sign": {"agree": 2, "disagree": 0}, "on_each_pair's_order": {"agree": 1, "disagree": 0}}, "PBE0-D3(BJ) against ωB97M-V": {"on_each_member's_sign": {"agree": 2, "disagree": 0}, "on_each_pair's_order": {"agree": 1, "disagree": 0}, "mean_difference": -0.06, "mean_absolute_difference_as_percent_of_the_mean_size": 0.6, "mean_absolute_difference_in_changes_between_members_as_percent_of_their_mean_size": 5.3}, "r²SCAN-D4 against ωB97M-V": {"on_each_member's_sign": {"agree": 2, "disagree": 0}, "on_each_pair's_order": {"agree": 1, "disagree": 0}, "mean_difference": -0.045, "mean_absolute_difference_as_percent_of_the_mean_size": 1.1, "mean_absolute_difference_in_changes_between_members_as_percent_of_their_mean_size": 9.2}, "B2GP-PLYP-D3(BJ) against ωB97M-V": {"on_each_member's_sign": {"agree": 2, "disagree": 0}, "on_each_pair's_order": {"agree": 1, "disagree": 0}, "mean_difference": 0.095, "mean_absolute_difference_as_percent_of_the_mean_size": 1.0, "mean_absolute_difference_in_changes_between_members_as_percent_of_their_mean_size": 1.3}, "CCSD(T) against ωB97M-V": {"on_each_member's_sign": {"agree": 2, "disagree": 0}, "on_each_pair's_order": {"agree": 1, "disagree": 0}, "mean_difference": 0.12, "mean_absolute_difference_as_percent_of_the_mean_size": 1.3, "mean_absolute_difference_in_changes_between_members_as_percent_of_their_mean_size": 1.8}}}, {"quantity": "the threshold at 0 K of dissociative attachment, with the electron on what remains, in eV", "methods_and_checks": ["A threshold is the least energy that an electron has to bring for the parts at rest, with no barrier or resonance calculated, and a negative one means that the step gives out energy. Single points in PySCF, in a triple-zeta basis with diffuse functions (quadruple zeta for CCSD(T)), on ωB97X-D3(BJ) structures, with a shared spin–orbit shift and, unless the value is vertical, zero-point energy. A member may never have been made. Each ion has the lowest form that any start reached. Other isomers weren't searched for, and may lie lower. Thresholds of attachment aren't checked against measurements."], "members": [{"member": "e⁻ + In(NMe2) → In⁻ + NMe2", "note": "One determinant may give only part of the spin–orbit lowering of the free In⁻, so thresholds that produce it may be too high.", "ωB97M-V": 2.18, "PBE0-D3(BJ)": 1.98, "r²SCAN-D4": 1.87, "B2GP-PLYP-D3(BJ)": 2.33, "CCSD(T)": 2.23}, {"member": "e⁻ + InCl2(NMe2) → InCl2⁻ + NMe2", "ωB97M-V": -0.94, "PBE0-D3(BJ)": -1.01, "r²SCAN-D4": -1.12, "B2GP-PLYP-D3(BJ)": -0.94, "CCSD(T)": -0.87}], "agreement": {"margin": 0.05, "all methods": {"on_each_member's_sign": {"agree": 2, "disagree": 0}, "on_each_pair's_order": {"agree": 1, "disagree": 0}}, "PBE0-D3(BJ) against ωB97M-V": {"on_each_member's_sign": {"agree": 2, "disagree": 0}, "on_each_pair's_order": {"agree": 1, "disagree": 0}, "mean_difference": -0.135, "mean_absolute_difference_as_percent_of_the_mean_size": 8.7, "mean_absolute_difference_in_changes_between_members_as_percent_of_their_mean_size": 4.2}, "r²SCAN-D4 against ωB97M-V": {"on_each_member's_sign": {"agree": 2, "disagree": 0}, "on_each_pair's_order": {"agree": 1, "disagree": 0}, "mean_difference": -0.245, "mean_absolute_difference_as_percent_of_the_mean_size": 15.7, "mean_absolute_difference_in_changes_between_members_as_percent_of_their_mean_size": 4.2}, "B2GP-PLYP-D3(BJ) against ωB97M-V": {"on_each_member's_sign": {"agree": 2, "disagree": 0}, "on_each_pair's_order": {"agree": 1, "disagree": 0}, "mean_difference": 0.075, "mean_absolute_difference_as_percent_of_the_mean_size": 4.8, "mean_absolute_difference_in_changes_between_members_as_percent_of_their_mean_size": 4.8}, "CCSD(T) against ωB97M-V": {"on_each_member's_sign": {"agree": 2, "disagree": 0}, "on_each_pair's_order": {"agree": 1, "disagree": 0}, "mean_difference": 0.06, "mean_absolute_difference_as_percent_of_the_mean_size": 3.8, "mean_absolute_difference_in_changes_between_members_as_percent_of_their_mean_size": 0.6}}}]}